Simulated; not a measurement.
{"formula": "CsRbIn2Cl4", "space_group": "P2/m", "property": "orbital make-up of the electronic states", "method": {"name": "r²SCAN+rVV10, with Löwdin's projections of the states", "program": "our DFT code", "known_error": "In our tests on 61 crystals, our DFT code and VASP agreed within 0.05 eV on a centre and 1 point on a share nine times in ten, but another choice of orbitals often changes a share by 10 to 60% of itself, and typically moves a centre by 0.1 eV, or by 0.3 for an early metal's d and 0.7 for a metal's p."}, "notes": ["Our DFT code projects the states on free atoms' orbitals, made orthogonal by Löwdin's method, and our own script averages over energy, so counts and shares are approximate.", "A shell's centre is the mean energy of the middle 80% of its filled states, over all its element's atoms, and its marks are the means around their 10% and 90% points. Its count includes its share of the bonds, so a formally empty shell has one too.", "Energies are from the valence-band top, and states are counted down to −17 eV. A shell may have gaps between its marks, so its centre is a mean and needn't be a level. Weight in a distant band can pull a mark far out, and the centre too.", "The shares of the highest filled and the lowest empty state are means over any states that are degenerate with them. Those within 0.3 eV can differ, since a flatter band nearby can outweigh that state.", "The rest of the states lies in shells that aren't named, such as most elements' outer s, or in no orbital, as between the atoms. Most metals' empty p shells aren't projected on, so their neighbours' counts and shares take in part of that weight.", "The empty d shell of Cs isn't projected on, so the other atoms' shares take in part of that weight.", "These states are calculated without spin–orbit coupling, which would split Cs 5p, In 5p and Rb 4p.", "The remaining notes are on the crystal's structure and ground state.", "The gap of a halide in r²SCAN+rVV10 is typically 25 to 35% too narrow, by our tests."], "structure": {"cell": {"a": 7.883, "b": 4.659, "c": 8.094, "beta": 109.92}, "sites": [["Cs", "1a", 0, 0, 0], ["Rb", "1f", 0, 0.5, 0.5], ["In", "1e", 0.5, 0.5, 0], ["In", "1g", 0.5, 0, 0.5], ["Cl", "2m", 0.2626, 0, 0.747], ["Cl", "2n", 0.2688, 0.5, 0.2639]], "relaxed_in": "r²SCAN+rVV10", "starting_structure": "a calculated one from the Alexandria database"}, "values": {"filled_shells": {"Cs 5p": {"electrons_per_atom": 6.0, "centre_eV": -7.62, "lower_mark_eV": -7.7, "upper_mark_eV": -7.2}, "Rb 4p": {"electrons_per_atom": 6.0, "centre_eV": -10.26, "lower_mark_eV": -10.3, "upper_mark_eV": -10.2}, "In 5s": {"electrons_per_atom": 1.9, "centre_eV": -2.26, "lower_mark_eV": -4.1, "upper_mark_eV": -0.1}, "In 5p": {"electrons_per_atom": 0.7, "centre_eV": null, "lower_mark_eV": null, "upper_mark_eV": -2.4}, "Cl 3p": {"electrons_per_atom": 5.6, "centre_eV": -2.47, "lower_mark_eV": -3.5, "upper_mark_eV": -1.5}}, "shares_within_0.3_eV_of_the_valence_band_top_percent": {"In 5s": 51, "Cl 3p": 46, "the rest": 3}, "shares_within_0.3_eV_of_the_conduction_band_bottom_percent": {"In 5p": 67, "Cl 3p": 2, "the rest": 30}, "shares_of_the_highest_filled_state_percent": {"In 5s": 50, "Cl 3p": 48, "the rest": 2}, "shares_of_the_lowest_empty_state_percent": {"In 5p": 65, "Cl 3p": 1, "the rest": 35}}, "ground_state": {"method": "r²SCAN+rVV10", "program": "our DFT code", "energy_above_hull_meV_per_atom": 126, "magnetic_order": "none"}, "notes_on_the_results": {"notes": ["Part of In 5p lies far down, among the s bands, which pull its lower mark down to −14.7 eV, and can pull its centre too, which comes out at −4.64 eV, so neither is given as a value.", "The highest energy at which Cs 5p holds most of the states is −7.48 eV, and the next band begins 3.25 eV above that. The highest energy at which Rb 4p holds most of the states is −10.18 eV, and the next band begins 2.35 eV above that."]}, "run_times": {"this_property": ["Our DFT code, r²SCAN+rVV10 single point with density of states (8 atoms, 96 k-points, 768-point k-mesh for the density of states): 49 s on 16 vCPUs (Intel Xeon)."]}}